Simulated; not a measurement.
{"material": "amorphous Al₃O₃N", "defect": "La in place of Al", "method": "These results are calculated by density functional theory, in the hybrid HSE06 unless a key names another functional. The film is modelled by 6 periodic cells, with no surface, which were chosen from 12 for a low energy and a wide gap. First the learned potential PET-MAD-S 1.6 quenched them from the melt at about 60 K/ps, with springs to keep hot anions from pairing. r²SCAN then aged each by keeping whichever of over 100 local disturbances lowered it, and r²SCAN+rVV10 relaxed it to zero stress. Plain r²SCAN then relaxed its atoms once more. Each site is a random Al atom of a cell. The film only relaxes about the defect, and isn't melted or annealed with it, so an impurity that was there during growth may be bonded otherwise. Our plane-wave PAW DFT code relaxed each charge at fixed volume and spin, first in r²SCAN (500 eV) from distorted starts and from the neighbouring charges' structures, and then in HSE06 (450 eV) from the best of those, at the k-point (¼, ¼, ¼), with Γ too for the band edges. Spin–orbit coupling and zero-point motion are left out. Charged cells have Kumagai and Oba's correction, and vertical levels that of Gake et al., both in our own code, with the film's dielectric constants from perturbation theory in r²SCAN, at Γ in one to three of its cells.", "known_error": "In our tests, mostly on vacancies, H and main-group guests in oxides and nitrides, a site's thermodynamic level in HSE06 moved by 0.05 eV in VASP at the same structures (root mean square), by 0.2 in a cell four times as large, and by 0.2 with 60% more starts, which moved a mean of six sites by 0.1. Most hardly moved, and a few by 1 eV or more. Those starts moved HSE06's vertical levels by 0.4 eV, and formation energies in both HSE06 and r²SCAN by 0.2, apart from two sites in Si₃N₄. Where we compared them, HSE06's gaps of such cells lay from about 1.5 eV under measured ones (SiO₂ and AlN) to about 1 over (Nb₂O₅), so whether a level near an edge is in a real film's gap isn't settled.", "check_against_measurements": "We found no measured level of an identified defect in an amorphous nitride. In HSE06, eleven vertical levels in amorphous oxides were 0.9 eV from measured absorption, photoemission and detrapping energies (root mean square), which misses our bar of 0.6, though an absorption also has the attraction that these leave out. The error in a change was 1.2 eV, against 2.1 for predicting none. HSE06's thermodynamic levels in two silicate glasses failed against redox potentials in melts: under 80% of pairs were in order, and changes were worse than predicting none. A melt compensates each charge and these cells don't, and the errors follow the defect's charge, by about 1 eV for each unit.", "definitions": "A level is the Fermi level at which two relaxed charges are equal in energy, whatever barrier lies between them. A vertical level keeps the atoms of its first charge, and has no attraction between electron and hole. Each method's edges are its own highest filled and lowest empty levels of the same cell with nothing added. They can be tail states, and they and the film's own traps can lie on the miscoordinated atoms that a fast quench leaves. U is the level at which a charge gains an electron less that at which it loses one. It is given only at sites where every carrier is on or beside the defect, and the spin on the La changes in both steps with no bond between anions made or broken, so its mean needn't be the difference of the mean levels. A carrier counts as spread if under about half of it lies in a sphere of 15 atoms' volume. So small a cell can't hold a shallow, hydrogen-like state. A state with no unpaired electron is spin-restricted. Each method has its own state of each charge, which is the lowest that it found, except that one with a spread carrier has to be 0.7 eV lower to count, and one with a carrier trapped elsewhere 0.5 eV. Charges that weren't tried can be lower, as the film itself can trap further carriers. A bond is any contact within 0.45 Å of the covalent radii's sum that no third atom bridges at over 80°. Formation energies have the Fermi level at the method's own valence edge, and exchange atoms with double hcp La and fcc Al. They leave out what the glass itself gained, where undoing the defect shows a gain. If the La held all the change, its formal valence would be the charge plus 3. An atom's spin or share is that in its Voronoi cell.", "charges_tried": ["+1", "0", "−1"], "site": "1 of 6", "place_angstrom": [0.38, 3.56, 1.07], "bonds_of_the_Al_that_was_there_in_r2scan": "N at 1.80, O at 1.81, O at 1.82, N at 1.84 Å", "the_host_cells_atoms_by_number_of_bonds_in_r2scan": {"Al": {"4": 28, "5": 18, "6": 2}, "N": {"4": 16}, "O": {"3": 42, "4": 6}}, "structure_before_relaxing_made_from_the_r2scan_host": {"lattice_angstrom": [[10.774, 0.157, -0.122], [0.156, 10.521, -0.106], [-0.125, -0.107, 10.393]], "positions_angstrom": {"Al1": [5.99, 8.97, 6.45], "Al2": [10.01, 6.45, 3.83], "Al3": [9.03, 1.43, 5.79], "Al4": [8.91, 4.78, 9.29], "Al5": [5.64, 1.36, 5.29], "Al6": [7.68, 0.82, 0.96], "Al7": [2.91, 2.69, 2.61], "Al8": [1.27, 5.14, 8.08], "Al9": [4.89, 2.21, 9.53], "Al10": [9.44, 9.03, 2.05], "Al11": [3.37, 8.53, 4.75], "Al12": [6.07, 7.65, 3.89], "Al13": [5.68, 3.26, 1.41], "Al14": [7.52, 6.14, 5.97], "Al15": [10.36, 1.23, 1.78], "Al16": [0.39, 3.53, 4.42], "Al17": [7.42, 10.26, 3.69], "Al18": [6.94, 5.5, 3.08], "Al19": [7.24, 8.26, 1.04], "Al20": [1.81, 1.63, 10.02], "Al21": [9.11, 9.63, 8.13], "Al22": [4.69, 8.65, 9.72], "Al23": [5.06, 0.33, 1.96], "Al24": [8.85, 3.89, 2.1], "Al25": [1.78, 0.96, 4.71], "Al26": [5.54, 5.31, 9.24], "Al27": [4.84, 6.03, 6.11], "Al28": [10.25, 7.15, 7.22], "Al29": [6.33, 3.28, 6.9], "Al30": [2.38, 6.76, 10.2], "Al31": [2.74, 8.06, 7.6], "Al32": [7.39, 7.44, 8.73], "Al33": [1.24, 9.18, -0.06], "Al34": [1.91, 7.12, 2.56], "Al35": [1.87, 6.08, 5.5], "Al36": [10.3, 6.59, 0.78], "Al37": [6.49, 0.01, 8.87], "Al38": [3.19, 3.37, 5.77], "Al39": [1.0, 2.23, 6.86], "Al40": [0.56, 10.11, 7.22], "Al41": [9.68, 1.63, 9.02], "Al42": [9.36, 4.03, 6.96], "Al43": [2.33, 10.33, 2.22], "Al44": [8.98, 8.81, 5.14], "Al45": [3.57, 0.42, 7.5], "Al46": [3.39, 4.56, 0.68], "Al47": [4.64, 7.42, 1.71], "N48": [1.4, 6.79, 7.15], "N49": [10.15, 3.0, 5.73], "N50": [7.06, 8.84, 4.82], "N51": [2.11, 2.83, 4.29], "N52": [2.14, 3.19, 0.93], "N53": [9.74, 4.83, 0.56], "N54": [3.16, 6.29, 1.48], "N55": [6.66, 8.75, 9.76], "N56": [10.15, 5.36, 7.97], "N57": [4.9, 3.92, 10.24], "N58": [5.91, 1.47, 0.71], "N59": [2.81, 8.33, 9.42], "N60": [6.42, 7.02, 2.15], "N61": [4.21, 7.85, 6.32], "N62": [7.74, 9.84, 1.96], "N63": [6.2, 5.98, 4.72], "O64": [4.31, 3.71, 2.37], "O65": [7.42, 9.76, 7.37], "O66": [1.89, 8.7, 1.81], "O67": [4.75, -0.51, 8.6], "O68": [4.79, 9.22, 1.15], "O69": [10.84, 9.83, 8.81], "O70": [1.8, 3.84, 6.99], "O71": [7.35, 5.7, 9.3], "O72": [8.72, 5.33, 3.31], "O73": [2.31, 5.14, 9.49], "O74": [9.72, 8.23, 3.62], "O75": [10.38, 10.09, 1.11], "O76": [4.94, 2.91, 5.73], "O77": [0.61, 7.18, 10.34], "O78": [9.13, 6.86, 5.64], "O79": [7.71, 4.49, 6.58], "O80": [4.86, 6.79, 9.92], "O81": [5.05, 10.56, 6.09], "O82": [8.79, 0.1, 4.65], "O83": [4.45, 8.07, 3.44], "O84": [2.8, 10.04, 4.12], "O85": [5.85, 0.78, 3.61], "O86": [10.16, 8.96, 6.5], "O87": [1.85, 0.24, 0.53], "O88": [3.33, 1.58, 9.03], "O89": [7.06, 4.02, 2.12], "O90": [2.33, 9.75, 7.17], "O91": [3.51, 1.04, 2.34], "O92": [2.07, 7.37, 4.32], "O93": [0.46, 5.27, 4.8], "O94": [2.72, 1.62, 6.4], "O95": [0.7, 1.71, 8.53], "O96": [9.4, 0.74, 7.43], "O97": [7.26, 1.95, 5.84], "O98": [10.54, 3.45, 2.64], "O99": [5.31, 4.86, 7.5], "O100": [0.86, 0.83, 3.06], "O101": [0.33, 6.33, 2.46], "O102": [8.96, 7.67, 1.02], "O103": [6.68, 7.24, 7.11], "O104": [3.39, 5.18, 5.51], "O105": [10.62, 2.14, 0.23], "O106": [0.5, 0.65, 5.9], "O107": [8.19, 0.52, 9.65], "O108": [8.87, 3.16, 8.53], "O109": [6.04, 1.97, 8.24], "O110": [8.69, 1.96, 1.89], "O111": [9.06, 7.84, 8.43], "La112": [0.38, 3.56, 1.07]}}, "gap_in_hse06_ev": 4.67, "gap_in_r2scan_ev": 3.72, "levels": [{"charges": "+1/0", "above_valence_edge_in_hse06_ev": 0.69, "below_conduction_edge_in_hse06_ev": 3.98, "above_valence_edge_in_r2scan_ev": 0.16, "notes_on_hse06": ["Here the spin changes on the atoms beside the La, and hardly on the La itself."]}, {"charges": "0/−1", "above_valence_edge_in_hse06_ev": 4.68, "below_conduction_edge_in_hse06_ev": -0.02, "above_valence_edge_in_r2scan_ev": 3.95, "notes_on_hse06": ["Here it lies above the conduction edge, so charge −1 is at best metastable."]}], "vertical_levels": [{"from_charge": "+1", "to_charge": "0", "above_valence_edge_in_hse06_ev": 1.64, "below_conduction_edge_in_hse06_ev": 3.02}, {"from_charge": "0", "to_charge": "+1", "above_valence_edge_in_hse06_ev": -0.19, "below_conduction_edge_in_hse06_ev": 4.85, "notes_on_hse06": ["Here it lies within the valence band."]}, {"from_charge": "0", "to_charge": "−1", "above_valence_edge_in_hse06_ev": 5.43, "below_conduction_edge_in_hse06_ev": -0.77, "notes_on_hse06": ["Here it lies within the conduction band."]}, {"from_charge": "−1", "to_charge": "0", "above_valence_edge_in_hse06_ev": 3.81, "below_conduction_edge_in_hse06_ev": 0.86}], "states_in_hse06": [{"charge": "+1", "unpaired_electrons": 1, "carriers": "on or beside the defect", "lowest_of_the_charges_tried_at_fermi_levels": "below 0.69 eV", "formation_energy_in_r2scan_ev": 0.91, "correction_included_in_hse06_ev": 0.5, "bonds_of_the_added_La": "N at 2.20, N at 2.27, O at 2.43, O at 2.45, O at 2.54, O at 2.66, O at 2.93, N at 3.05 Å", "atoms_with_most_spin": [{"atom": "N52", "spin": 0.6, "from_the_added_atom_angstrom": 2.2, "bonds": "Al at 1.93, Al at 1.94, Al at 2.04, La at 2.20 Å"}, {"atom": "N53", "spin": 0.21, "from_the_added_atom_angstrom": 2.3, "bonds": "Al at 1.80, Al at 1.88, Al at 1.93, La at 2.27 Å"}], "unpaired_electrons_tried_in_either_method": [1], "starts": {"HSE06": 3, "r²SCAN": 8}, "largest_force_ev_per_angstrom": 0.015, "relaxed_positions_of_atoms_that_moved_over_0.15_angstrom": {"Al6": [7.97, 0.76, 0.98], "Al7": [3.07, 2.47, 2.7], "Al10": [9.32, 9.28, 2.28], "Al13": [5.94, 3.04, 1.44], "Al15": [10.42, 1.69, 1.81], "Al17": [7.32, 10.31, 3.81], "Al20": [1.81, 1.49, 9.95], "Al23": [5.27, 0.18, 1.93], "Al24": [8.85, 4.04, 2.03], "Al30": [2.67, 6.58, 10.09], "Al33": [1.44, 9.01, -0.22], "Al36": [10.15, 6.88, 0.72], "Al46": [3.85, 4.46, 1.06], "N52": [2.59, 2.99, 0.9], "N53": [9.45, 5.14, 0.56], "N57": [5.1, 3.86, 10.33], "N58": [6.02, 1.33, 0.61], "N59": [2.85, 8.21, 9.32], "N62": [7.47, 9.9, 2.05], "O64": [4.51, 3.5, 2.46], "O66": [1.75, 8.68, 1.72], "O73": [2.24, 5.03, 9.39], "O75": [9.9, 10.61, 1.41], "O77": [0.7, 7.03, 10.31], "O80": [4.69, 6.66, 9.98], "O87": [1.92, 0.1, 0.43], "O91": [3.65, 0.86, 2.28], "O95": [0.75, 1.54, 8.41], "O100": [1.02, 0.94, 2.91], "O102": [8.98, 8.04, 1.07], "O105": [10.88, 2.22, 0.12], "O110": [8.66, 2.29, 1.55], "La112": [0.85, 4.32, 0.74]}}, {"charge": "0", "unpaired_electrons": 0, "lowest_of_the_charges_tried_at_fermi_levels": "above 0.69 eV", "formation_energy_in_r2scan_ev": 1.08, "bonds_of_the_added_La": "N at 2.24, N at 2.35, O at 2.45, O at 2.51, O at 2.62, O at 2.64, O at 2.86, N at 2.97 Å", "unpaired_electrons_tried_in_either_method": [0], "starts": {"HSE06": 1, "r²SCAN": 6}, "largest_force_ev_per_angstrom": 0.042, "relaxed_positions_of_atoms_that_moved_over_0.15_angstrom": {"Al6": [7.97, 0.76, 0.98], "Al7": [3.07, 2.44, 2.62], "Al8": [1.25, 5.16, 7.93], "Al10": [9.32, 9.28, 2.28], "Al13": [5.95, 3.03, 1.46], "Al15": [10.42, 1.72, 1.79], "Al17": [7.33, 10.32, 3.81], "Al23": [5.27, 0.17, 1.94], "Al24": [8.86, 4.06, 2.0], "Al30": [2.73, 6.57, 10.07], "Al33": [1.44, 9.0, -0.22], "Al36": [10.12, 6.85, 0.71], "Al46": [3.83, 4.36, 1.06], "N52": [2.6, 2.95, 0.9], "N53": [9.4, 5.14, 0.56], "N54": [3.17, 6.14, 1.5], "N57": [5.13, 3.86, 10.35], "N58": [6.01, 1.32, 0.62], "N59": [2.86, 8.21, 9.32], "N62": [7.46, 9.89, 2.05], "O64": [4.54, 3.48, 2.49], "O66": [1.77, 8.67, 1.71], "O73": [2.28, 5.05, 9.33], "O75": [9.89, 10.62, 1.42], "O77": [0.68, 7.03, 10.32], "O80": [4.71, 6.66, 9.94], "O85": [5.87, 0.92, 3.67], "O87": [1.91, 0.09, 0.43], "O89": [7.08, 4.02, 2.28], "O91": [3.66, 0.79, 2.35], "O95": [0.77, 1.55, 8.41], "O100": [1.0, 0.93, 2.91], "O102": [8.98, 8.05, 1.07], "O105": [10.87, 2.23, 0.11], "O110": [8.65, 2.29, 1.53], "La112": [0.9, 4.4, 0.72]}}, {"charge": "−1", "unpaired_electrons": 1, "carriers": "on or beside the defect", "formation_energy_in_r2scan_ev": 5.02, "correction_included_in_hse06_ev": -0.1, "bonds_of_the_added_La": "N at 2.25, N at 2.41, O at 2.54, O at 2.57, O at 2.65, O at 2.68, O at 2.91, N at 2.97 Å", "atoms_with_most_spin": [{"atom": "La112", "spin": 0.38}], "unpaired_electrons_tried_in_either_method": [1], "starts": {"HSE06": 1, "r²SCAN": 7}, "largest_force_ev_per_angstrom": 0.033, "relaxed_positions_of_atoms_that_moved_over_0.15_angstrom": {"Al6": [7.96, 0.76, 0.97], "Al7": [3.07, 2.47, 2.61], "Al10": [9.32, 9.27, 2.28], "Al13": [5.97, 3.04, 1.47], "Al15": [10.4, 1.72, 1.8], "Al17": [7.33, 10.33, 3.82], "Al23": [5.26, 0.19, 1.95], "Al24": [8.86, 4.07, 1.99], "Al30": [2.81, 6.59, 10.07], "Al33": [1.45, 8.99, -0.21], "Al36": [10.14, 6.85, 0.73], "Al46": [3.85, 4.38, 1.06], "N52": [2.68, 2.92, 0.85], "N53": [9.42, 5.15, 0.58], "N57": [5.16, 3.87, 10.35], "N58": [6.0, 1.32, 0.63], "N62": [7.46, 9.9, 2.06], "O64": [4.56, 3.49, 2.5], "O67": [4.8, -0.64, 8.47], "O73": [2.38, 5.09, 9.34], "O75": [9.87, 10.62, 1.43], "O80": [4.76, 6.68, 9.87], "O84": [2.66, 9.96, 4.1], "O85": [5.88, 0.93, 3.67], "O87": [1.91, 0.09, 0.44], "O89": [7.08, 4.04, 2.3], "O91": [3.65, 0.8, 2.39], "O95": [0.78, 1.48, 8.4], "O100": [0.98, 0.92, 2.92], "O102": [8.98, 8.04, 1.07], "O105": [10.87, 2.19, 0.12], "O110": [8.62, 2.3, 1.5], "La112": [0.97, 4.38, 0.8]}}]}